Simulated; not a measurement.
{"formula": "BaB2Se6", "space_group": "Cmce", "property": "point defect", "of": {"defect": "F on Se's site", "site": ["Se", "16g", 0.208, 0.1853, 0.5921]}, "method": {"name": "HSE06 supercell at one k-point, with the atoms held where r²SCAN left them after a search in PBEsol, and corrected for its size", "program": "VASP 6.6.1, with our DFT code for the band gap and the permittivities, and pydefect 0.10.1 for the correction"}, "notes": ["Only the nearest neighbours are listed, so longer bonds may be left out.", "The remaining notes are on the crystal's structure and ground state.", "The gap in r²SCAN is typically 20 to 30% too narrow, by our tests."], "caution": "Some of these results are doubtful; see the notes after them.", "values": {"host_band_gap_eV": 2.71, "stable_charges": [1, -1], "further_charges_may_be_stable": true, "transition_levels": [{"charges": "+1/-1", "above_valence_band_eV": 0.89, "below_conduction_band_eV": 1.82}]}, "structure": {"cell": {"a": 11.398, "b": 7.715, "c": 10.515}, "sites": [["Ba", "4a", 0, 0, 0], ["B", "8d", 0.3867, 0, 0], ["Se", "8f", 0, 0.0993, 0.3634], ["Se", "16g", 0.208, 0.1853, 0.5921]], "relaxed_in": "r²SCAN", "starting_structure": "a measured one from the Crystallography Open Database"}, "ground_state": {"method": "r²SCAN", "program": "our DFT code", "energy_above_hull_meV_per_atom": 4, "magnetic_order": "none"}, "notes_on_the_results": {"notes": ["Charges from +1 to −1 were calculated, in a supercell of 54 atoms whose images lie 10.5 Å apart. There, at one mean-value k-point, away from Γ, VASP relaxed 13 defect structures with PBEsol, and then, with r²SCAN, the best at each charge that the defect held. A relaxation stops, often at its first step in the second functional, once it is predicted to gain under 4 meV more in the first or 8 meV in the second, and that gain is counted. One that runs out of steps may have up to 50 meV left. The size correction (after Kumagai and Oba) uses a static permittivity taken as 10.9 to 18.0 by axis. In our DFT code's perturbation theory with r²SCAN a polar vibration is too near zero in frequency to fix the permittivity, and that vibration is taken as real and very soft. Of two sites it is on the one that is lowest at a charge of +1, by 0.18 eV in PBEsol. Its other charges were started only there, and on another site its levels may differ.", "VASP then ran HSE06 on three of the defect's structures and on the perfect cell, with the atoms held. Those are the states that were stable in r²SCAN or might become so, and the hybrid hasn't tested any other charge. The valence-band top is the perfect cell's highest level, moved by r²SCAN's step from its k-point to the true top, and the gap of 2.7 eV is HSE06's by our DFT code.", "As the Fermi level rises through the gap, the defect's charge goes from +1 to −1. (+1/−1) lies 0.89 eV above the valence-band top and 1.82 eV below the conduction-band bottom. It takes more than one electron at once, but there the charge 0 lies 0.01 eV higher, so near that a negative U isn't shown.", "Counting from the valence-band top, the study from r²SCAN's energies, in the same gap, has (+1/0) at 0.77 eV; (0/−1) at 0.84 eV.", "At a charge of +1, it has 1 B at 1.41 Å, where Se had 1 B at 2.04 Å and 1 Se at 2.38 Å (of which 1 Se is now 3.07 Å away), and lies 0.8 Å off the site, and one Se atom has moved 0.8 Å away from the defect's site. At a charge of −1, it has 1 B at 1.40 Å, where Se had 1 B at 2.04 Å and 1 Se at 2.38 Å (of which 1 Se is now 3.05 Å away), and lies 0.9 Å off the site, and one Ba atom has moved 0.7 Å towards the defect's site.", "HSE06 often makes so wide a gap too narrow, by a few tenths of an eV or, in the widest, by over 2 eV, so levels may lie further from one edge or both than is given, and one just inside the true gap may be missed."], "on_the_method": {"known_error": "Twenty donors' levels were 0.13 eV from measured ones on average, but the eight deeper than 0.1 eV were 0.3 off and the worst 1.2."}}, "run_times": {"this_property": ["Our DFT code, r²SCAN single point, 2 runs (18 atoms): 11 s (24 k-points) and 25 s (96 k-points) on 4 vCPUs (AMD EPYC).", "Our DFT code, HSE06 single point with band energies (18 atoms, 24 k-points, bands at 3 k-points): 4.5 min on 16 vCPUs (AMD EPYC).", "Our DFT code, r²SCAN single point with band energies (18 atoms, 63 k-points, bands at 4 k-points): 19 s on 4 vCPUs (AMD EPYC).", "Our DFT code, r²SCAN DFPT Γ-point phonons, permittivity and Born charges with their ground state (18 atoms, 32 k-points, further k-points of its own for the field's response): 1.8 min on 16 vCPUs (AMD EPYC).", "Our DFT code, r²SCAN DFPT Γ-point phonons with their ground state (18 atoms, 144 k-points): 2.5 min on 16 vCPUs (AMD EPYC).", "pydefect, finite-size charge corrections, 13 runs: 2 s each on 4 vCPUs (Intel Xeon), summing to 26 s.", "Its runs, timed or not, include those on the perfect crystal, and the semilocal search for the defect's structures."]}}